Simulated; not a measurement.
{"formula": "ZnIn2Cl2F2", "space_group": "C2/m", "property": "refractive index and optical absorption", "method": {"name": "r²SCAN+rVV10 by independent particles, moved to HSE06's gap, without excitons, local fields, phonons or spin–orbit coupling", "program": "dft", "known_error": "In our tests on 54 crystals with direct gaps over 1.2 eV, it missed the refractive index measured below the gap by 3% on average, while Abbe numbers were about a quarter too high, and absorption near the edge was often only half the measured."}, "notes": ["Local fields would lower the index and the absorption most for light polarised perpendicular to its layers. In our tests on four layered semiconductors, that index less the one within the layers was 0.2 to 0.6 too high, so a large birefringence may be half the real one, and a small one many times too small or of the wrong sign.", "The onsets share the error of HSE06's gap. In our tests on 31 oxides and halides of Zn, Cd, Ga, In, Ge, Sn or Sb, HSE06's gap was nearly always narrower than the measured one, by 0.55 eV on average.", "Coordinates of k are in the reciprocal axes of the conventional cell.", "The remaining notes are on the crystal's structure and ground state.", "The gap of a halide in r²SCAN+rVV10 is typically 25 to 35% too narrow, by our tests."], "structure": {"cell": {"a": 12.407, "b": 3.509, "c": 8.064, "beta": 123.48}, "sites": [["Zn", "2a", 0, 0, 0], ["In", "4i", 0.1684, 0, 0.7285], ["Cl", "4i", 0.4268, 0, 0.7495], ["F", "4i", 0.1779, 0, 0.0408]], "relaxed_in": "r²SCAN+rVV10", "starting_structure": "a calculated one from the Alexandria database"}, "values": {"refractive_index_at_long_wavelengths": 2.19, "electronic_permittivity": 4.78, "refractive_index_at_589_nm": 2.43, "refractive_index_at_589_nm_by_polarisation": {"at 23° from c": 2.17, "at 10° from a": 2.36, "along b": 2.73}, "birefringence_at_long_wavelengths": 0.316, "birefringence_at_589_nm": 0.555, "abbe_number": null, "onset_of_direct_absorption_at_1_per_μm_eV": 2.22, "onset_above_band_gap_eV": 0.12, "onset_of_direct_absorption_at_10_per_μm_eV": 2.89, "direct_absorption_at_589_nm_per_μm": 0, "efficiency_of_an_ideal_solar_cell_0.5_μm_thick_by_direct_absorption_percent": 15.6}, "ground_state": {"method": "r²SCAN+rVV10", "program": "dft", "energy_above_hull_meV_per_atom": 16, "magnetic_order": "none"}, "notes_on_the_results": {"notes": ["Every transition is moved up by 0.38 eV, which makes the least direct gap 2.18 eV, as in HSE06. The band gap in HSE06 is 2.09 eV, and without phonons nothing is absorbed between the two.", "The transition across r²SCAN+rVV10's least direct gap, at a point near k = (1, 0.48, −0.49), is weak: its Kane energy 2|p|²/m is 0.35 eV, as a mean over polarisations. The first transition at that point whose mean Kane energy is 1 eV or more lies 0.75 eV higher.", "Some polarisation reaches 1 per μm at 2.18 eV, and at 2.41 eV all of them do, a spread of 0.24 eV. The first polarisation lies at 20° from a and the last along b, 90° apart.", "Up to 9 eV, the mean ε₂, smoothed by 0.1 eV, has peaks of 4.6 at 3.0 eV, 4.6 at 3.5 eV, 5.7 at 5.3 eV and 3.8 at 8.7 eV.", "The mean index rises by 0.1826 from 656 to 486 nm, for an Abbe number of 7.8, which doesn't count, since the crystal absorbs at or near those wavelengths.", "Sunlight (AM1.5G) offers 12.6 mA/cm² above the band gap of 2.09 eV, of which a film 500 nm thick on a mirror, with no reflection at its front, absorbs 9.5 by direct transitions. With only the radiative loss of a perfect absorber with that gap, a film's efficiency would be 15.6%."]}, "run_times": {"this_property": ["HSE06 single point with band energies (7 atoms, 81 k-points, bands at 6 k-points): 18 s on 16 vCPUs (Intel Xeon).", "r²SCAN+rVV10 single point with independent-particle optics (7 atoms, 120 k-points, 62 bands, k·p interpolation between the k-points): 60 s on 4 vCPUs (Intel Xeon).", "r²SCAN+rVV10 single point with independent-particle optics (7 atoms, 120 k-points, 1 k-point for the optics, 13 empty bands): 30 s on 4 vCPUs (Intel Xeon).", "Together these used 11 vCPU-minutes."]}}